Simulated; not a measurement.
{"formula": "La4Ag3Sn", "space_group": "I4/mmm", "property": "optical response and colour of a metal", "method": {"name": "r²SCAN", "program": "dft", "known_error": "In our tests on 21 metals, its reflectance near 633 nm missed the measured one by 4 percentage points in the median, but by 19 to 28 in copper, TiN and AuAl₂, and in an earlier test by 38 in VN."}, "notes": ["The spectrum is that of independent particles, without local fields or spin–orbit coupling. The free electrons' damping isn't calculated, but taken as 0.1 eV. The transitions between bands are smeared by 0.1 eV, and their lifetimes, which would smooth peaks and dips, are left out.", "A reflectance is a flat surface's at normal incidence, and the colour is that of its mirror reflection in daylight. They and ε are means over polarisations. The film is free-standing and has that mean ε, and the sunlight is AM1.5G. The sphere is far smaller than the wavelength, and a value for a range is a mean over photon energy. The dip is the lowest clear local minimum from 390 to 750 nm, and its place is only rough.", "r²SCAN puts the filled d bands of Ag too high, so any transitions from them begin too low, in a true metal by some tenths of an eV. These are the figures of the magnetic order that is given, and can change much with that order. The plasma energy and colour can be far off if the moments are false. r²SCAN misplaces the f levels of La, so the transitions from or to them are unreliable.", "The lowest plasmon is taken as the first energy at which ε₁ rises through zero with an ε₂ under 2, or under 5 if that zero is sharp. The strongest peak of energy loss can lie far higher. Over 8 eV ε₁ often grazes zero, so the plasmon can be many eV wide, and another zero could have counted. Its energy hasn't been tested against measurement."], "caution": "The crystal's structure or ground state is in some doubt; see the notes after the results.", "structure": {"cell": {"a": 5.448, "c": 15.479}, "sites": [["La", "8g", 0, 0.5, 0.127], ["Ag", "2a", 0, 0, 0], ["Ag", "4e", 0, 0, 0.2455], ["Sn", "2b", 0, 0, 0.5]], "relaxed_in": "r²SCAN", "starting_structure": "a calculated one from the Alexandria database"}, "values": {"unscreened_plasma_energy_of_free_electrons_eV": 2.69, "least_unscreened_plasma_energy_over_polarisations_eV": 2.64, "polarisation_of_plasmon_and_onset": "none, as they are those of the mean ε", "lowest_plasmon_eV": 11.14, "interband_onset_eV": null, "reflectance_percent": {"450 nm": 46, "550 nm": 47, "633 nm": 57, "650 nm": 58}, "permittivity_at_633_nm": {"ε1": -5.2, "ε2": 15}, "dip_in_reflectance": {"wavelength_nm": 490, "reflectance_percent": 43}, "interband_ε2": {"0.5 eV": 65, "0.75 eV": 43, "1 eV": 27, "1.25 eV": 27, "1.5 eV": 23, "2 eV": 14, "3 eV": 11, "5 eV": 7.6}, "plasmonic_quality_−ε1/ε2_at_633_nm": 0.36, "colour_CIELAB": {"L*": 75, "a*": 8, "b*": 4, "C*": 8}, "sunlight_absorbed_by_an_opaque_piece_percent": 44, "daylight_through_a_10_nm_film_percent": 36, "width_of_hyperbolic_range_eV": 0.0, "absorption_of_a_small_sphere_in_water_um2_per_um3": {"400 to 700 nm": 22, "700 to 1350 nm": 6.0}, "mean_interband_ε2_from_800_to_2500_nm": 34}, "ground_state": {"method": "r²SCAN", "program": "dft", "energy_above_hull_meV_per_atom": 47, "magnetic_order": "ferromagnetic", "kind_of_order_is_decided_in_this_method": false}, "notes_on_the_results": {"notes": ["The free electrons' plasma energy is 2.69 eV (2.6 across c and 2.8 along c). The mean ε₁ first rises through zero at 2.45 eV, but with an ε₂ of 10 that is too damped to count as a plasmon. The lowest zero that is sharp, or has little loss, is the plasmon at 11.14 eV.", "Up to 8 eV, the mean ε₂ of the transitions between bands has a local peak of 8.6 at 5.1 eV. It is already over 1 at 0.3 eV, the lowest energy that is looked at, so no onset is given. A clear window, in which it stays under 1 just above the plasmon, is looked for only where the plasmon lies under 5 eV.", "Between 0.5 and 5 eV, a small sphere of it in water absorbs with its most prominent peak at 4.36 eV, where its cross-section for each volume is 63 μm² per μm³ and ε is −0.77 + 5.9i for the polarisation that absorbs most. The sphere's plasmon needs ε₁ near −3.5 and a small ε₂.", "From 1.09 eV to 1.77 eV, ε₁ is negative for one polarisation and positive for another, and that is the widest of several such stretches. But to count as hyperbolic it has to be larger in size than ε₂ in both, and no such range is 0.05 eV wide. Within that stretch it comes nearest at 1.52 eV, where ε is −9.7 + 23i across c and 3.4 + 21i along c.", "The remaining notes are on the crystal's structure and ground state.", "The magnetic order is undecided, since a rougher run with opposed spins, which are slight within the atomic spheres, ended near or below parallel spins and wasn't followed up. DFT often gives a metal weak moments that the real one lacks, so this one's may not be real."]}, "run_times": {"this_property": ["r²SCAN single point with independent-particle optics (8 atoms, 392 k-points, 196-point k-mesh for the optics, 171 bands, k·p interpolation between the k-points, spin-polarised): 3.3 min on 4 vCPUs (AMD EPYC)."]}}